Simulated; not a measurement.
{"formula": "Ag3TeS4", "space_group": "Pmn2_1", "property": "band gap", "method": {"name": "HSE06, without phonons or spin–orbit coupling, but for the values that name the coupling", "program": "dft", "known_error": "In our tests HSE06 closed several narrow gaps, of up to 0.3 eV, and an optical one of 0.75 eV. A zero can also be false where the real crystal has a lower symmetry."}, "notes": ["The calculation keeps the crystal's symmetry, so it could miss a gap that needs orbitals or charges to order, or atoms to pair."], "values": {"band_gap_eV": 0.0, "band_gap_with_spin_orbit_eV": 0.0}, "structure": {"cell": {"a": 8.79, "b": 6.57, "c": 6.486}, "sites": [["Ag", "2a", 0, 0.1211, 0], ["Ag", "4b", 0.2456, 0.3173, 0.496], ["Te", "2a", 0, 0.7879, 0.5306], ["S", "2a", 0, 0.1458, 0.6118], ["S", "2a", 0, 0.7749, 0.1607], ["S", "4b", 0.2284, 0.3087, 0.1098]], "relaxed_in": "r²SCAN+rVV10", "starting_structure": "a calculated one from the Alexandria database"}, "ground_state": {"method": "r²SCAN+rVV10", "program": "dft", "energy_above_hull_meV_per_atom": 132, "band_gap_eV": 0.0, "band_gap_with_spin_orbit_eV": 0.0, "magnetic_order": "none"}, "notes_on_the_results": {"notes": ["When HSE06 is made self-consistent with spin–orbit coupling, there is still no gap."]}, "run_times": {"this_property": ["HSE06 single point with band energies (16 atoms, 54 k-points, bands at 7 k-points): 39 s on 16 vCPUs (AMD EPYC).", "HSE06 single point (16 atoms, 54 k-points): 32 s on 16 vCPUs (AMD EPYC).", "r²SCAN+SOC single point with band energies (16 atoms, 72 k-points, with a search for the band edges over many further k-points): 22 s on 16 vCPUs (AMD EPYC).", "HSE06+SOC single point with band energies (16 atoms, 54 k-points, bands at 2 k-points): 11 min on 16 vCPUs (Intel Xeon).", "r²SCAN single point (16 atoms, 36 k-points): 17 s on 4 vCPUs (Intel Xeon).", "r²SCAN single point (16 atoms, 240 k-points): 14 s on 16 vCPUs (AMD EPYC).", "r²SCAN single point with band energies (16 atoms, 120 k-points, bands at 142 k-points): 24 s on 16 vCPUs (AMD EPYC).", "Together these used 3.5 vCPU-hours."]}}